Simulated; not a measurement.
{"material": "amorphous Si₀.₇Zr₀.₃O₂ on monolayer MoS₂", "family": "amorphous insulators on monolayer channels", "design": {"channel": "MoS2", "host": "Si", "guest": "Zr", "share": 0.3, "nitrogen": 0}, "what": "one periodic stack of amorphous Si₀.₇Zr₀.₃O₂ and monolayer MoS₂, with two interfaces", "formula": "Mo12Zr12H8O84S24Si28", "method": "A stack is periodic, with one perfect trigonal prismatic sheet of 12 formula units between the two faces of a film of the insulator. The film was melted and quenched alone by the learned potential PET-MAD, with every mass set to 25 u, and four hydrogens on each face, which extra anions balance (two H₂O in an oxide). Restraints kept it within 21 Å, the anions apart, and each hydrogen on an anion near its face. That potential, with D3's dispersion, laid the sheet on the film and set the stack's height. Then r²SCAN+rVV10 relaxed its atoms for up to about eight steps at Γ, and r²SCAN at one other k-point lined up the sheet and the film's middle by the potentials at their atoms. The insulator's edges are medians over 6 cells of the glass alone, which PET-MAD quenched and r²SCAN relaxed. They are from PBE0 with 1/ε∞ of exact exchange, in one snapshot of PET-MAD's zero-point and 300 K vibrations. The sheet is cut from the 2H crystal, as r²SCAN+rVV10 relaxes that. Its edges are the free sheet's in HSE06, each moved as spin–orbit coupling moves r²SCAN's. The code is our DFT code, but for the crystal, the spin–orbit shifts and the glass's ε∞, which are VASP's.", "check_against_measurements": {"summary": "This method failed its check, against 20 barriers for holes by photoemission on MoS₂ and WS₂ of one or more layers. A change of insulator was 1.31 eV off (root mean square), where 0.5 was allowed and predicting no change gives 1.28. The values were 1.0 eV off, and the worst, one each of TiO₂ and ZnO, 2.5 eV. Three changes of channel on silica were 0.95 eV off, against 0.57. Six conduction edges by internal photoemission were from 0.4 eV too low to 1.4 eV too high. These figures are from before hydrogen was tethered to the anions in the melt. The channel's gap, which the barrier for electrons subtracts, is unchecked, as are the density, the permittivity and the bonds.", "properties": {}}, "caveats": ["The barriers rest on the dipoles of the film's faces, which the potential and the assumed amount of hydrogen set, and the standard errors leave that out. The potential feels no long-range field, and nothing keeps a film unpolarised. So a stack's barriers are for the film's middle, between faces whose own can differ by 2 eV. An insulator that is grown on a sheet may meet it quite differently, and its screening of the sheet's gap isn't included.", "A stack has a gap if r²SCAN gives it over 0.3 eV at its one k-point. The others are averaged in, and the mean is unsound if they are the majority.", "By our own rule, a cell is partly crystallised if its cations' strongest Bragg peak is over half a perfect crystal's. Glassy ones have 0.15 to 0.4 of it, and some lie between.", "The hybrid's gaps of these glasses can miss those of real films by about 2 eV either way. Silica's is 9.9 eV against a measured 8.9 (Afanas'ev and Stesmans, 2000).", "The quick quench leaves defects in some films, such as molecules of water, or silicon with under four anions."], "against_photoemission": "This very pair wasn't compared. In the check's SiO₂ on monolayer MoS₂, the insulator's conduction edge over the channel's valence edge is 1.41 eV above one group's measured value. In the check's SiO₂ on multilayer MoS₂, the insulator's conduction edge over the channel's valence edge is 0.97 eV above one group's measured value. This design may miss by another amount.", "this_stack": {"electron_barrier_ev": 3.071, "hole_barrier_ev": 3.032, "r2scan_gap_at_one_k_point_ev": 2.131}, "mean_of_all_stacks": {"electron_barrier_ev": 2.705, "hole_barrier_ev": 3.397, "percent_with_a_gap": 100.0}, "partly_crystallised": false, "strongest_bragg_peak_of_the_cations": 0.288, "closest_pair_across_without_hydrogen": {"atoms": "S–O", "angstrom": 2.95}, "hydrogens_on_no_anion": 0, "oxygens_with_two_or_more_hydrogens": 0, "silicons_with_under_four_anions": 0, "quench_ps": 14.1, "structure_from_learned_potential": {"lattice_angstrom": [[11.0, 0.0, 0.0], [-5.5, 9.526, 0.0], [0.0, 0.0, 26.786]], "sites_fractional": [["Mo", 0.1694, 0.6755, 0.056], ["S", 0.8375, 0.3409, 0.9996], ["S", 0.8372, 0.3417, 0.115], ["Mo", 0.3365, 0.0079, 0.0566], ["S", 0.0015, 0.674, 0.9984], ["S", 0.0034, 0.6754, 0.1145], ["Mo", 0.1703, 0.1742, 0.0566], ["S", 0.8353, 0.8403, 0.9992], ["S", 0.8379, 0.8424, 0.1152], ["Mo", 0.3374, 0.5089, 0.057], ["S", 0.0031, 0.1742, 0.9989], ["S", 0.0029, 0.1732, 0.1143], ["Mo", 0.5034, 0.8409, 0.0571], ["S", 0.1705, 0.508, 0.9985], ["S", 0.1707, 0.5115, 0.114], ["Mo", 0.5031, 0.3412, 0.0573], ["S", 0.1699, 0.0076, 0.9987], ["S", 0.1699, 0.0077, 0.1144], ["Mo", 0.6704, 0.6758, 0.058], ["S", 0.3375, 0.3419, 0.999], ["S", 0.3359, 0.3413, 0.1151], ["Mo", 0.8362, 0.0067, 0.0569], ["S", 0.5051, 0.675, 0.9998], ["S", 0.5026, 0.675, 0.1157], ["Mo", 0.6698, 0.1741, 0.0571], ["S", 0.3377, 0.842, 0.9985], ["S", 0.3355, 0.8413, 0.1145], ["Mo", 0.8365, 0.5083, 0.057], ["S", 0.5037, 0.1751, 0.9991], ["S", 0.5025, 0.1739, 0.115], ["Mo", 0.0024, 0.8409, 0.0566], ["S", 0.6693, 0.5098, 0.0], ["S", 0.67, 0.5081, 0.1155], ["Mo", 0.0041, 0.3416, 0.0569], ["S", 0.6701, 0.0078, 0.999], ["S", 0.6702, 0.0078, 0.115], ["Si", 0.9351, 0.963, 0.7423], ["O", 0.4372, 0.2237, 0.6279], ["O", 0.2264, 0.3, 0.6973], ["O", 0.7067, 0.4312, 0.6638], ["O", 0.5371, 0.5872, 0.8125], ["Si", 0.9828, 0.685, 0.2737], ["O", 0.1686, 0.9867, 0.8711], ["O", 0.9946, 0.0958, 0.5402], ["O", 0.2526, 0.0158, 0.5687], ["O", 0.325, 0.3141, 0.787], ["Zr", 0.5531, 0.2885, 0.3472], ["Si", 0.9198, 0.3386, 0.5037], ["O", 0.3196, 0.6366, 0.8021], ["Si", 0.6332, 0.9157, 0.5803], ["O", 0.8106, 0.2839, 0.8344], ["Si", 0.02, 0.622, 0.6326], ["O", 0.3057, 0.5731, 0.696], ["O", 0.4499, 0.6374, 0.3541], ["Si", 0.0795, 0.895, 0.3548], ["Si", 0.6362, 0.1658, 0.5419], ["O", 0.4875, 0.4833, 0.7012], ["O", 0.0946, 0.0877, 0.7622], ["Zr", 0.7462, 0.6793, 0.5632], ["O", 0.0363, 0.4919, 0.6509], ["O", 0.0927, 0.6913, 0.2316], ["Si", 0.0683, 0.1479, 0.3404], ["O", 0.4941, 0.7961, 0.6065], ["O", 0.9668, 0.4028, 0.3857], ["O", 0.5469, 0.6279, 0.2638], ["O", 0.9692, 0.3324, 0.5579], ["O", 0.7565, 0.0335, 0.6168], ["Zr", 0.8878, 0.6242, 0.7901], ["O", 0.3393, 0.4498, 0.6166], ["O", 0.3477, 0.9991, 0.7792], ["O", 0.6789, 0.8405, 0.3913], ["O", 0.1531, 0.0662, 0.3513], ["O", 0.9255, 0.9437, 0.6841], ["O", 0.9341, 0.8405, 0.3874], ["Si", 0.0183, 0.1139, 0.4823], ["Zr", 0.4154, 0.8135, 0.6725], ["O", 0.1654, 0.143, 0.4617], ["O", 0.568, 0.8406, 0.72], ["Zr", 0.1553, 0.9286, 0.8038], ["O", 0.8211, 0.0107, 0.7641], ["O", 0.13, 0.3708, 0.208], ["Zr", 0.9278, 0.0068, 0.6103], ["Si", 0.4407, 0.5343, 0.3085], ["Si", 0.5066, 0.1192, 0.7831], ["O", 0.6968, 0.2333, 0.5967], ["O", 0.5915, 0.0018, 0.5406], ["Si", 0.1276, 0.3614, 0.2682], ["Si", 0.3796, 0.1738, 0.574], ["Zr", 0.9074, 0.2848, 0.6285], ["O", 0.6994, 0.441, 0.8123], ["O", 0.9964, 0.2711, 0.4645], ["O", 0.7397, 0.6021, 0.7369], ["O", 0.887, 0.9973, 0.4505], ["O", 0.7923, 0.2403, 0.6965], ["Si", 0.3868, 0.4466, 0.5606], ["O", 0.9035, 0.0445, 0.3525], ["Si", 0.8462, 0.9236, 0.3959], ["Zr", 0.5314, 0.4411, 0.7681], ["O", 0.4701, 0.6862, 0.4505], ["Si", 0.4669, 0.6786, 0.8294], ["O", 0.9666, 0.5851, 0.3204], ["Si", 0.6912, 0.3208, 0.8506], ["Si", 0.9605, 0.6185, 0.5195], ["O", 0.8829, 0.6723, 0.8622], ["O", 0.0197, 0.1985, 0.6368], ["O", 0.7287, 0.8515, 0.5573], ["O", 0.4438, 0.6619, 0.8896], ["Si", 0.3639, 0.9594, 0.3889], ["O", 0.7034, 0.3744, 0.9074], ["O", 0.8318, 0.6384, 0.5035], ["O", 0.4409, 0.0803, 0.3459], ["Si", 0.1852, 0.2611, 0.7548], ["O", 0.5392, 0.244, 0.7431], ["O", 0.9734, 0.4995, 0.488], ["Zr", 0.5934, 0.2219, 0.6675], ["Si", 0.3517, 0.5255, 0.463], ["O", 0.6278, 0.0733, 0.7722], ["O", 0.3363, 0.2789, 0.5452], ["O", 0.4733, 0.4098, 0.3233], ["O", 0.0936, 0.2044, 0.2841], ["O", 0.9525, 0.4813, 0.762], ["Si", 0.9155, 0.4211, 0.3301], ["Si", 0.7714, 0.5925, 0.6775], ["O", 0.4416, 0.8637, 0.3908], ["O", 0.4983, 0.1869, 0.5315], ["O", 0.1611, 0.7686, 0.6147], ["O", 0.2385, 0.761, 0.7113], ["O", 0.196, 0.8576, 0.3741], ["O", 0.9816, 0.8548, 0.5839], ["O", 0.7313, 0.6737, 0.6372], ["O", 0.1068, 0.7684, 0.5201], ["Si", 0.6449, 0.9321, 0.7675], ["Zr", 0.8729, 0.2714, 0.7655], ["Zr", 0.1756, 0.5974, 0.7506], ["O", 0.8315, 0.6263, 0.2455], ["Si", 0.3417, 0.4544, 0.6765], ["Si", 0.0782, 0.3707, 0.412], ["O", 0.0332, 0.8369, 0.2982], ["O", 0.9434, 0.8414, 0.775], ["O", 0.2122, 0.5056, 0.4335], ["O", 0.999, 0.3783, 0.2902], ["Si", 0.1274, 0.8562, 0.5717], ["O", 0.9439, 0.663, 0.6763], ["O", 0.1237, 0.2816, 0.3777], ["O", 0.0775, 0.3206, 0.7678], ["O", 0.4817, 0.0124, 0.669], ["O", 0.3138, 0.5049, 0.5227], ["O", 0.3909, 0.4091, 0.448], ["O", 0.5532, 0.5288, 0.5524], ["O", 0.3616, 0.0377, 0.4397], ["O", 0.2803, 0.4759, 0.288], ["O", 0.5382, 0.1841, 0.8396], ["O", 0.7506, 0.2464, 0.4981], ["O", 0.1036, 0.7292, 0.7986], ["Zr", 0.3802, 0.2224, 0.4625], ["O", 0.7477, 0.3359, 0.3268], ["O", 0.9219, 0.5745, 0.5804], ["Si", 0.5084, 0.7607, 0.3957], ["O", 0.5475, 0.3068, 0.4169], ["O", 0.5855, 0.844, 0.8181], ["H", 0.8327, 0.6264, 0.2096], ["H", 0.6349, 0.6288, 0.2615], ["H", 0.0469, 0.3002, 0.1914], ["H", 0.1877, 0.7243, 0.242], ["H", 0.8049, 0.6838, 0.8719], ["H", 0.7698, 0.4739, 0.9102], ["H", 0.3904, 0.7006, 0.9037], ["H", 0.1642, 0.9839, 0.9069]]}, "structure_after_r2scan": {"lattice_angstrom": [[11.0, 0.0, 0.0], [-5.5, 9.526, 0.0], [0.0, 0.0, 26.786]], "sites_fractional": [["Mo", 0.2104, 0.7089, 0.0535], ["S", 0.8779, 0.3751, 0.9962], ["S", 0.8778, 0.3751, 0.1126], ["Mo", 0.3769, 0.0412, 0.0544], ["S", 0.043, 0.7081, 0.9954], ["S", 0.0445, 0.7094, 0.112], ["Mo", 0.2108, 0.2089, 0.0538], ["S", 0.876, 0.8743, 0.9957], ["S", 0.8779, 0.8763, 0.1126], ["Mo", 0.3779, 0.5422, 0.054], ["S", 0.0438, 0.2086, 0.9955], ["S", 0.0433, 0.2073, 0.1116], ["Mo", 0.5437, 0.8751, 0.0543], ["S", 0.2111, 0.5421, 0.9955], ["S", 0.2115, 0.5436, 0.1117], ["Mo", 0.5431, 0.3745, 0.0545], ["S", 0.2107, 0.0416, 0.9958], ["S", 0.2097, 0.0417, 0.1122], ["Mo", 0.7107, 0.7093, 0.055], ["S", 0.378, 0.3756, 0.9956], ["S", 0.3763, 0.3751, 0.1125], ["Mo", 0.8767, 0.0415, 0.0537], ["S", 0.5456, 0.7094, 0.9965], ["S", 0.5433, 0.7086, 0.1129], ["Mo", 0.7102, 0.2084, 0.0542], ["S", 0.3778, 0.8757, 0.9956], ["S", 0.3764, 0.8743, 0.1124], ["Mo", 0.8776, 0.542, 0.0543], ["S", 0.5423, 0.2071, 0.9965], ["S", 0.5435, 0.2078, 0.1128], ["Mo", 0.0432, 0.8749, 0.0538], ["S", 0.7101, 0.543, 0.9969], ["S", 0.7107, 0.5416, 0.113], ["Mo", 0.0444, 0.3754, 0.054], ["S", 0.7098, 0.0419, 0.9956], ["S", 0.7107, 0.0419, 0.1124], ["Si", 0.9271, 0.9526, 0.7428], ["O", 0.4273, 0.2116, 0.629], ["O", 0.2182, 0.2882, 0.6973], ["O", 0.7009, 0.4217, 0.6641], ["O", 0.5284, 0.5798, 0.8115], ["Si", 0.9533, 0.6676, 0.2768], ["O", 0.1629, 0.9786, 0.8694], ["O", 0.9838, 0.0874, 0.5403], ["O", 0.2438, 0.0079, 0.5681], ["O", 0.3171, 0.3038, 0.7874], ["Zr", 0.5367, 0.2795, 0.3475], ["Si", 0.9113, 0.3299, 0.5045], ["O", 0.3095, 0.627, 0.8017], ["Si", 0.6245, 0.9063, 0.5809], ["O", 0.8047, 0.2768, 0.8349], ["Si", 0.0133, 0.6153, 0.6332], ["O", 0.2989, 0.5619, 0.697], ["O", 0.437, 0.6302, 0.3568], ["Si", 0.0653, 0.8882, 0.3537], ["Si", 0.6281, 0.1576, 0.5429], ["O", 0.4799, 0.4701, 0.7014], ["O", 0.0876, 0.0772, 0.7618], ["Zr", 0.7372, 0.6698, 0.5636], ["O", 0.0303, 0.4856, 0.6518], ["O", 0.0397, 0.6503, 0.2309], ["Si", 0.0558, 0.1434, 0.3391], ["O", 0.4858, 0.7859, 0.6072], ["O", 0.9536, 0.3933, 0.3885], ["O", 0.5308, 0.6196, 0.2661], ["O", 0.9605, 0.323, 0.5587], ["O", 0.7474, 0.0237, 0.6176], ["Zr", 0.8805, 0.6142, 0.7901], ["O", 0.3315, 0.4408, 0.6173], ["O", 0.3441, 0.9857, 0.7802], ["O", 0.6659, 0.8381, 0.392], ["O", 0.1389, 0.0592, 0.3488], ["O", 0.9159, 0.9352, 0.6845], ["O", 0.9192, 0.8352, 0.3858], ["Si", 0.0079, 0.1072, 0.4823], ["Zr", 0.4117, 0.8034, 0.6741], ["O", 0.1554, 0.1375, 0.4615], ["O", 0.5631, 0.8298, 0.722], ["Zr", 0.15, 0.9197, 0.8025], ["O", 0.8142, 0.9993, 0.7661], ["O", 0.1177, 0.3864, 0.21], ["Zr", 0.9196, 0.9994, 0.6107], ["Si", 0.4247, 0.5272, 0.3108], ["Si", 0.5015, 0.1096, 0.7846], ["O", 0.689, 0.2252, 0.5975], ["O", 0.5824, 0.9933, 0.5417], ["Si", 0.113, 0.3613, 0.2695], ["Si", 0.3712, 0.1653, 0.5747], ["Zr", 0.9, 0.2784, 0.6294], ["O", 0.6915, 0.4321, 0.8129], ["O", 0.9882, 0.2631, 0.4653], ["O", 0.7316, 0.5911, 0.7373], ["O", 0.8769, 0.992, 0.4502], ["O", 0.7849, 0.2312, 0.6971], ["Si", 0.3777, 0.4382, 0.5612], ["O", 0.8911, 0.0416, 0.3521], ["Si", 0.8335, 0.92, 0.3953], ["Zr", 0.5237, 0.4319, 0.7691], ["O", 0.46, 0.6812, 0.4525], ["Si", 0.4555, 0.6681, 0.8298], ["O", 0.9458, 0.5763, 0.3255], ["Si", 0.6856, 0.3135, 0.8515], ["Si", 0.9517, 0.6094, 0.52], ["O", 0.8815, 0.6635, 0.862], ["O", 0.0119, 0.1911, 0.6371], ["O", 0.719, 0.8417, 0.5577], ["O", 0.4285, 0.6468, 0.8896], ["Si", 0.348, 0.9512, 0.3903], ["O", 0.7006, 0.3692, 0.908], ["O", 0.8217, 0.6273, 0.5042], ["O", 0.4246, 0.0715, 0.3471], ["Si", 0.1773, 0.2507, 0.755], ["O", 0.5324, 0.2333, 0.7443], ["O", 0.9657, 0.4909, 0.4888], ["Zr", 0.5851, 0.2125, 0.6688], ["Si", 0.3423, 0.5198, 0.4642], ["O", 0.6236, 0.0648, 0.7737], ["O", 0.327, 0.2701, 0.5461], ["O", 0.4533, 0.4, 0.3258], ["O", 0.0797, 0.2028, 0.283], ["O", 0.9436, 0.4704, 0.7617], ["Si", 0.8994, 0.4128, 0.3337], ["Si", 0.7632, 0.5831, 0.6779], ["O", 0.4254, 0.8555, 0.3928], ["O", 0.4906, 0.1792, 0.5325], ["O", 0.1522, 0.7624, 0.6148], ["O", 0.2315, 0.7512, 0.7099], ["O", 0.1803, 0.8516, 0.3753], ["O", 0.9722, 0.8469, 0.584], ["O", 0.7216, 0.6637, 0.6376], ["O", 0.0975, 0.7599, 0.5203], ["Si", 0.6383, 0.9218, 0.7697], ["Zr", 0.8647, 0.2607, 0.7662], ["Zr", 0.1659, 0.5876, 0.7499], ["O", 0.7963, 0.6153, 0.2541], ["Si", 0.3344, 0.4434, 0.6772], ["Si", 0.0688, 0.3631, 0.4127], ["O", 0.0203, 0.826, 0.2975], ["O", 0.9355, 0.8304, 0.7747], ["O", 0.2025, 0.498, 0.4344], ["O", 0.9837, 0.3741, 0.293], ["Si", 0.1181, 0.8485, 0.5716], ["O", 0.9362, 0.6554, 0.6767], ["O", 0.1138, 0.2756, 0.3774], ["O", 0.0693, 0.3093, 0.7678], ["O", 0.48, 0.0033, 0.6705], ["O", 0.304, 0.4976, 0.524], ["O", 0.383, 0.404, 0.4499], ["O", 0.544, 0.519, 0.5527], ["O", 0.3476, 0.0298, 0.4415], ["O", 0.2649, 0.4725, 0.2908], ["O", 0.5322, 0.1759, 0.8408], ["O", 0.7421, 0.2376, 0.4988], ["O", 0.0968, 0.72, 0.7963], ["Zr", 0.3692, 0.2155, 0.4638], ["O", 0.7317, 0.3236, 0.3297], ["O", 0.9145, 0.566, 0.581], ["Si", 0.4955, 0.7553, 0.3975], ["O", 0.5334, 0.2968, 0.4175], ["O", 0.5756, 0.8344, 0.8203], ["H", 0.7851, 0.5899, 0.2192], ["H", 0.6216, 0.6255, 0.2652], ["H", 0.0311, 0.3348, 0.1917], ["H", 0.1274, 0.6528, 0.2362], ["H", 0.8083, 0.6784, 0.8751], ["H", 0.7681, 0.4684, 0.9107], ["H", 0.3395, 0.6308, 0.9019], ["H", 0.1776, 0.9901, 0.9049]]}, "definitions": "The barrier for holes is the channel's valence edge less the insulator's, and that for electrons is the insulator's conduction edge less the channel's. By our own rule, the glass's valence edge passes over one filled level for every 20 anions, which in oxides usually puts it 0.2 to 0.7 eV under the highest, and with nitrogen can put it further. Its conduction edge passes over up to as many empty levels that are spread over fewer than ten atoms.", "run_times": ["r²SCAN and HSE06 on the channel in our DFT code, 2 runs (3 to 12 atoms): 8 to 30 s each on 16 vCPUs (AMD EPYC, Intel Xeon).", "melt, quench and vibrations of the glass with PET-MAD, 6 runs (111 atoms): 1,100 to 2,789 s each on 4 vCPUs (AMD EPYC, Intel Xeon).", "r²SCAN relaxation of the glass in our DFT code, 6 runs (111 atoms): 137 to 367 s each on 16 vCPUs (AMD EPYC, Intel Xeon).", "levels of the glass in our DFT code, once with HSE06 and twice with dielectric-dependent PBE0, 6 runs (111 atoms): 236 to 490 s each on 16 vCPUs (AMD EPYC, Intel Xeon).", "melt and quench of the film with PET-MAD, 16 runs (132 atoms): 725 to 1,643 s each on 4 vCPUs (AMD EPYC, Intel Xeon).", "relaxation of the sheet on the film with PET-MAD and D3, 16 runs (168 atoms): 582 to 965 s each on 4 vCPUs (AMD EPYC).", "r²SCAN+rVV10 relaxation of the stack in our DFT code, 16 runs (168 atoms): 53 to 144 s each on 16 vCPUs (AMD EPYC, Intel Xeon)."]}